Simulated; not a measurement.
{"formula": "C22H24Er2O16", "space_group": "P-1", "property": "Bader charges", "method": {"name": "r²SCAN+rVV10, with Bader's analysis of the density", "program": "our DFT code", "known_error": "In our tests on ten compounds of lanthanides with 4f in the core, our DFT code's charge on the lanthanide was 0.03 to 0.08 e higher than VASP's, and no other element's differed by more."}, "notes": ["Sites are numbered by element in the order of the structure's list, and are given only where an element's atoms differ by 0.05 e or more.", "A Bader charge is not an oxidation state: in a salt it's usually smaller, and in an alloy it also counts how the atoms share the space.", "Our own script averages the atoms' charges, and gives any maximum of the density on a bond between two like atoms of a non-metal or metalloid to those atoms.", "The remaining notes are on the crystal's structure and ground state.", "Er is calculated as trivalent, with its 4f electrons held in the core, so their moment and levels are left out. Its PAW file is pslibrary's, regenerated with an added f projector that was set by agreement with VASP.", "The gap in r²SCAN+rVV10 is usually too narrow, but the 4f levels that are left out, above all Pr's and Tb's, can really lie inside a wide gap, and make the real one narrower still."], "values": {"mean_charges_e": {"Er": 2.32, "H": 0.25, "C": 0.45, "O": -1.29}, "charges_of_unlike_sites_e": {"H1": 0.04, "H2": 0.02, "H3": 0.08, "H4": 0.65, "H5": 0.02, "H6": 0.64, "H7": 0.05, "H8": 0.06, "H9": 0.66, "H10": 0.64, "H11": 0.06, "H12": 0.13, "C1": 0.03, "C2": 0.0, "C3": 1.72, "C4": 1.67, "C5": -0.03, "C6": -0.02, "C7": 0.0, "C8": -0.03, "C9": -0.04, "C10": -0.03, "C11": 1.66}, "mean_basin_volumes_Å3": {"Er": 12.0, "H": 4.9, "C": 8.7, "O": 15.2}}, "structure": {"cell": {"a": 6.632, "b": 9.899, "c": 10.322, "alpha": 93.65, "beta": 106.59, "gamma": 108.64}, "sites": [["Er", "2i", 0.2375, 0.4171, 0.0777], ["H", "2i", 0.0334, 0.6549, 0.6927], ["H", "2i", 0.1245, 0.6046, 0.4219], ["H", "2i", 0.0851, 0.871, 0.3287], ["H", "2i", 0.1058, 0.8623, 0.9659], ["H", "2i", 0.1418, 0.4109, 0.5638], ["H", "2i", 0.2388, 0.7673, 0.0553], ["H", "2i", 0.1982, 0.8396, 0.5718], ["H", "2i", 0.3045, 0.6645, 0.6865], ["H", "2i", 0.1322, 0.1419, 0.8901], ["H", "2i", 0.3588, 0.261, 0.8876], ["H", "2i", 0.4083, 0.0531, 0.7557], ["H", "2i", 0.4125, 0.3302, 0.4523], ["C", "2i", 0.0292, 0.4706, 0.567], ["C", "2i", 0.1441, 0.5934, 0.6921], ["C", "2i", 0.1706, 0.128, 0.2313], ["C", "2i", 0.1895, 0.5381, 0.8257], ["C", "2i", 0.1819, 0.9644, 0.4094], ["C", "2i", 0.2432, 0.1028, 0.3756], ["C", "2i", 0.2445, 0.9469, 0.5457], ["C", "2i", 0.3636, 0.0669, 0.6491], ["C", "2i", 0.3658, 0.2227, 0.4786], ["C", "2i", 0.4241, 0.2054, 0.6156], ["C", "2i", 0.4537, 0.6638, 0.2775], ["O", "2i", 0.0073, 0.0325, 0.1422], ["O", "2i", 0.0326, 0.4898, 0.8772], ["O", "2i", 0.1133, 0.7659, 0.9771], ["O", "2i", 0.2199, 0.2467, 0.9098], ["O", "2i", 0.2762, 0.2504, 0.2084], ["O", "2i", 0.3811, 0.5354, 0.8892], ["O", "2i", 0.404, 0.6773, 0.1501], ["O", "2i", 0.4021, 0.5401, 0.3089]], "relaxed_in": "r²SCAN+rVV10", "starting_structure": "a measured one from the Crystallography Open Database"}, "ground_state": {"method": "r²SCAN+rVV10", "program": "our DFT code", "energy_above_hull_meV_per_atom": 113, "magnetic_order_without_4f_moments": "none"}, "notes_on_the_results": {"notes": ["The basins leave out 5% of the cell, where the density is under 0.001 electrons per bohr³."]}, "run_times": {"this_property": ["Our DFT code, r²SCAN+rVV10 single point with Bader charges (64 atoms, 72 k-points): 68 s on 16 vCPUs (AMD EPYC)."]}}